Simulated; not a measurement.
{"formula": "YP3O9", "space_group": "P2_1/m", "property": "surface energy and band edges", "of": {"face": "(1 0 -1)", "termination": "2 O, with 2 O (out of P2O2) at 0.75 Å, O at 0.98 Å, 2 P (out of P2O2) at 1.23 Å, PO at 1.45 Å, 2 O at 1.89 Å and 2 O at 2.26 Å beneath it as cut"}, "method": {"name": "r²SCAN on a slab, with HSE06 for the band edges that are marked so", "program": "dft", "known_error": "In our tests on ten faces, ionisation energies were on average 0.4 eV off in HSE06 and 0.8 in r²SCAN, and up to 1.1 and 1.7 too low (MgO), and seven faces' affinities 0.3 and 0.4 eV off on average, and up to 0.9 and 1.2; the surface energy is untested."}, "notes": ["The band edges are the crystal's own, and leave out the face's states in the gap.", "The cut isn't flat, but goes round some atoms.", "The cut breaks 6.4 Y–O (2.25 to 2.28 Å) bonds per nm², for the two new faces together.", "The slab is bare and stoichiometric. A learned potential (PET-OMat) chose its cut and starting positions, from which r²SCAN relaxed it, with its middle held. A reconstruction may have been missed.", "The remaining notes are on the crystal's structure and ground state.", "The gap in r²SCAN is typically 20 to 30% too narrow, by our tests."], "caution": "Some of these results are doubtful; see the notes after them.", "structure": {"cell": {"a": 7.008, "b": 9.714, "c": 11.047, "beta": 91.86}, "sites": [["Y", "2e", 0.1731, 0.25, 0.4633], ["Y", "2e", 0.3117, 0.25, 0.9815], ["P", "2e", 0.6851, 0.25, 0.3727], ["P", "2e", 0.8224, 0.25, 0.8949], ["P", "4f", 0.2663, 0.0102, 0.2326], ["P", "4f", 0.3271, 0.0339, 0.716], ["O", "2e", 0.4904, 0.25, 0.4228], ["O", "2e", 0.626, 0.25, 0.9424], ["O", "2e", 0.8524, 0.25, 0.4595], ["O", "2e", 0.989, 0.25, 0.9816], ["O", "4f", 0.1492, 0.0864, 0.32], ["O", "4f", 0.151, 0.6251, 0.1974], ["O", "4f", 0.2292, 0.0911, 0.6057], ["O", "4f", 0.2804, 0.0902, 0.8363], ["O", "4f", 0.2959, 0.6279, 0.723], ["O", "4f", 0.3279, 0.0839, 0.122], ["O", "4f", 0.449, 0.5503, 0.3052]], "relaxed_in": "r²SCAN", "starting_structure": "a measured one from the Crystallography Open Database", "slab": {"atoms": 156, "thickness_A": 18.0, "surface_cell": {"a": 9.71, "b": 12.89, "gamma": 90.0}}}, "values": {"surface_energy_J_per_m2": 0.96, "ionisation_energy_eV": 10.18, "electron_affinity_eV": 3.55, "ionisation_energy_hse06_eV": 11.09, "electron_affinity_hse06_eV": 3.3, "gap_at_face_eV": 2.8, "filled_surface_states_above_valence_top_eV": 2.17, "empty_surface_states_below_conduction_bottom_eV": 1.66, "tensile_surface_stress_averaged_over_directions_N_per_m": 0.1, "outer_atoms_move_out_from_slab_middle_A": {"O": 0.15}}, "ground_state": {"method": "r²SCAN", "program": "dft", "energy_above_hull_meV_per_atom": 0, "magnetic_order": "none"}, "notes_on_the_results": {"notes": ["The gap is wider than any in our tests, so the band edges may be off by more than in those.", "Another cut of this face gives 0.94 J/m²."]}, "run_times": {"this_property": ["The learned potential PET-OMat, first guess at the structure, which DFT may not use (52 atoms): 16 s on 4 vCPUs (AMD EPYC).", "The learned potential PET-OMat, screening and relaxations of candidate slabs, 4 runs: from 4.7 min (at most 128 atoms, 1 face) to 31 min (at most 200 atoms, 6 faces) on 16 vCPUs, summing to 62 min.", "r²SCAN relaxation in a fixed cell, 10 runs (cell with vacuum): from 25 s (52 atoms, 6 k-points, 6 steps) to 2.0 min (156 atoms, 4 k-points, 10 steps) on 16 vCPUs (AMD EPYC), summing to 12 min.", "r²SCAN single point, 16 runs: from 13 s (52 atoms, 24 k-points) to 82 s (156 atoms, 6 k-points, cell with vacuum) on 16 vCPUs, summing to 9.2 min.", "r²SCAN single point, 2 runs (52 atoms, 4 k-points, cell with vacuum): 31 to 32 s each on 4 vCPUs (AMD EPYC).", "r²SCAN single point with band energies, 6 runs: from 9 s (52 atoms, 12 k-points, bands at 1 k-point) to 2.5 min (156 atoms, 6 k-points, bands at 12 k-points, cell with vacuum) on 16 vCPUs (AMD EPYC), summing to 8.9 min.", "HSE06 single point with band energies (52 atoms, 12 k-points, bands at 1 k-point): 28 s on 32 vCPUs (AMD EPYC).", "HSE06 single point, 5 runs (cell with vacuum): from 56 s (52 atoms, 4 k-points) to 3.2 min (104 atoms, 4 k-points) on 16 vCPUs (AMD EPYC), summing to 8.5 min.", "Together these used 27 vCPU-hours.", "These runs were for 5 cuts of its faces together."]}}